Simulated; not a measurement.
{"material": "amorphous In₇₄W₁₅Sn₁₁ oxide", "family": "amorphous oxide semiconductors", "design": {"base": "In", "second": "Sn", "second_percent": 11, "third": "W", "third_percent": 15, "fourth": null, "fourth_percent": 0}, "nominal_atomic_percent": {"In": 26.62, "O": 64.03, "Sn": 3.96, "W": 5.4}, "method": "One cell of this glass, which learned potentials quenched from the melt and DFT then relaxed. One cell's values scatter about the glass's. Springs kept the hot anions from pairing. So fast a quench leaves more disorder than a real glass has, and the composition may really crystallise or unmix. VASP then calculated the cells in r²SCAN+rVV10 at one k-point, without spin. A cell counts as relaxed if no force is over 0.15 eV/Å. A learned potential proposes how the ions follow a strain or a field, and directions in which it slides are pinned. That can leave one cell's modulus a fifth too high. The moduli are Voigt's averages, an upper bound. Neighbours are counted within 1.32 times the cation's usual distance to its three nearest anions, and their means are over the cations. The mean bond length averages each kind of bond's median. The formation energy is from the elements' crystals and molecules, whose runs had their own cutoff and k-meshes, with no correction. The electrons' responses are plain r²SCAN's. ε∞ is from our DFT code, by perturbation theory on a 3×3×3 mesh, with the cells as VASP had relaxed them. The ions' part of κ is VASP's, with Born charges from a finite field at one k-point. The spectrum is VASP's, of independent electrons on a 3×3×3 mesh, with the empty bands raised by HSE06's shift. Tauc's line is fitted where α is 30,000 to 200,000 per cm, and no gap is given where it ends well below the cells' lowest transitions. The index is at 633 nm, from our DFT code's ε∞, with that spectrum's dispersion.", "check_against_measurements": {"summary": "Against measurements on dense films and bulk glasses of oxides and oxynitrides, this method's mean error, and its root-mean-square error in a change, were: density 1% low and 5% (45 cases); Young's modulus 18% low and 21% (29 cases); index 1% high and 3% (34 cases); dielectric constant κ 3% low and 37% (76 cases); Tauc gap 13% low and 23% (31 cases, and 1 with no value). Over amorphous materials of all sorts, they were 1% high and 2% for 50 bond lengths, and 1% high and 13% for 53 coordination numbers. No formation energy or thermal conductivity was compared. Those cases had ε∞ from VASP's finite field at one k-point, so the index and κ with our DFT code's ε∞ haven't been compared with measurements.", "properties": {"density": {"bar": "met", "least_change_taken_as_resolved": "12%"}, "Young's modulus": {"bar": "missed, with an error in a change of 21% (23% among films), against a bar of 11% and 64% for predicting no change", "least_change_taken_as_resolved": "26%"}, "refractive index": {"bar": "missed, with an error in a change of 4.1% among films, against a bar of 3.5% and 19% for predicting no change", "least_change_taken_as_resolved": "7%"}, "dielectric constant κ": {"bar": "missed, with an error in a change of 37% (45% among films), against a bar of 15% and 90% for predicting no change", "least_change_taken_as_resolved": "57%"}, "mean bond length": {"bar": "missed, with an error in a change of 2.7% among films, against a bar of 2% and 22% for predicting no change", "least_change_taken_as_resolved": "4%"}, "mean coordination number": {"bar": "missed, with an error in a change of 13% (15% among films), against a bar of 10% and 69% for predicting no change", "least_change_taken_as_resolved": "17%"}}}, "atoms_in_the_cell": {"In": 26, "O": 62, "Sn": 4, "W": 5}, "density_g_per_cm3": 6.487, "youngs_modulus_gpa": 87.625, "mean_coordination": 5.429, "mean_bond_length_angstrom": 2.097, "formation_energy_ev_per_atom": -1.856, "static_dielectric_constant": 14.239, "refractive_index": 2.064, "tauc_gap_ev": 2.947, "bulk_modulus_gpa": 70.429, "shear_modulus_gpa": 33.894, "electronic_dielectric_constant": 4.055, "hse06_gap_between_levels_at_gamma_ev": 2.767, "failures": [], "structure_from_the_learned_potential": {"cubic_cell_side_angstrom": 11.182, "positions_angstrom": {"In": [[6.155, 9.126, 6.21], [0.087, 9.037, 8.612], [4.867, 6.756, 8.9], [9.776, 1.203, 3.086], [0.487, 2.517, 0.796], [4.86, 0.872, 5.837], [2.442, 7.868, 0.139], [0.773, 0.383, 6.408], [1.405, 6.157, 8.151], [9.671, 8.334, 6.097], [5.629, 8.867, 0.038], [7.266, 3.041, 4.083], [0.643, 10.4, 0.667], [4.96, 5.834, 5.828], [6.975, 2.748, 0.25], [4.361, 8.81, 3.39], [1.907, 2.585, 8.948], [9.804, 4.62, 2.535], [8.594, 10.691, 0.596], [9.797, 1.061, 9.259], [3.52, 10.281, 8.989], [3.71, 0.663, 0.413], [2.332, 6.412, 3.363], [2.347, 8.471, 6.267], [2.54, 3.646, 6.055], [6.489, 0.52, 8.955]], "O": [[8.707, 1.499, 4.776], [0.05, 2.451, 9.968], [6.152, 2.57, 9.259], [5.172, 10.783, 10.308], [3.382, 7.041, 7.364], [7.921, 0.27, 2.401], [7.566, 9.417, 10.559], [2.575, 2.507, 4.021], [10.573, 5.133, 8.61], [1.825, 1.06, 1.608], [10.881, 4.69, 0.46], [10.398, 0.621, 1.173], [5.504, 1.424, 1.18], [8.135, 1.187, 10.6], [3.089, 5.341, 5.012], [5.48, 5.173, 7.764], [4.009, 8.38, 9.905], [5.44, 10.354, 4.561], [0.204, 4.444, 6.179], [8.415, 4.037, 10.314], [9.118, 6.327, 6.173], [2.967, 1.018, 9.662], [3.557, 7.466, 1.902], [6.452, 7.925, 7.876], [3.695, 11.108, 2.702], [10.379, 8.419, 4.108], [8.067, 9.709, 5.698], [1.804, 1.967, 6.969], [2.387, 4.399, 8.117], [10.515, 10.175, 6.594], [2.542, 10.026, 0.022], [0.51, 0.438, 3.985], [5.02, 10.579, 7.429], [3.09, 4.769, 2.166], [2.566, 3.177, 11.154], [10.736, 10.462, 10.034], [3.34, 5.883, 10.6], [6.414, 4.296, 5.483], [9.548, 9.091, 1.561], [2.5, 8.346, 4.275], [0.349, 6.193, 2.84], [1.884, 9.989, 7.677], [9.093, 6.542, 2.273], [8.303, 10.946, 8.327], [10.942, 2.934, 2.652], [5.658, 1.76, 4.018], [5.367, 4.153, 0.501], [9.178, 6.714, 10.506], [5.324, 7.649, 4.961], [6.833, 1.419, 6.781], [5.756, 9.525, 1.966], [6.361, 7.01, 10.404], [0.788, 8.418, 1.5], [0.534, 7.611, 6.886], [4.409, 2.722, 6.662], [1.087, 7.517, 9.734], [8.037, 3.329, 2.13], [8.452, 3.771, 7.32], [9.412, 8.16, 8.217], [2.797, 0.064, 5.164], [9.154, 4.186, 4.556], [10.2, 1.485, 7.239]], "Sn": [[8.678, 0.347, 6.435], [5.954, 0.222, 2.788], [6.263, 3.36, 7.379], [7.852, 7.894, 9.331]], "W": [[10.405, 7.789, 2.465], [3.647, 4.514, 0.529], [2.272, 0.851, 3.573], [9.814, 5.086, 10.232], [9.615, 4.637, 6.243]]}}, "structure_relaxed_by_dft": {"cubic_cell_side_angstrom": 11.12, "positions_angstrom": {"In": [[6.112, 9.062, 6.191], [0.082, 9.019, 8.559], [4.821, 6.71, 8.856], [9.722, 1.221, 3.073], [0.509, 2.528, 0.818], [4.809, 0.859, 5.823], [2.435, 7.789, 0.124], [0.765, 0.406, 6.38], [1.409, 6.158, 8.027], [9.612, 8.296, 6.046], [5.595, 8.794, 0.043], [7.213, 3.039, 4.083], [0.565, 10.273, 0.697], [4.917, 5.806, 5.806], [6.894, 2.773, 0.269], [4.413, 8.673, 3.34], [1.932, 2.62, 8.902], [9.719, 4.621, 2.534], [8.522, 10.65, 0.591], [9.744, 1.148, 9.233], [3.479, 10.217, 8.939], [3.662, 0.66, 0.416], [2.264, 6.39, 3.326], [2.354, 8.514, 6.173], [2.5, 3.633, 5.978], [6.457, 0.516, 8.949]], "O": [[8.639, 1.495, 4.76], [0.018, 2.633, 9.917], [6.065, 2.581, 9.259], [5.118, 10.72, 10.273], [3.388, 7.056, 7.258], [7.893, 0.224, 2.426], [7.526, 9.352, 10.492], [2.588, 2.428, 4.024], [10.533, 5.08, 8.444], [1.83, 1.076, 1.612], [10.883, 4.722, 0.485], [10.337, 0.686, 1.133], [5.464, 1.415, 1.193], [8.056, 1.201, 10.557], [3.086, 5.307, 4.933], [5.455, 5.147, 7.744], [3.977, 8.332, 9.839], [5.401, 10.275, 4.547], [0.264, 4.393, 6.071], [8.447, 3.914, 10.243], [9.102, 6.279, 6.153], [2.836, 0.963, 9.622], [3.637, 7.299, 1.842], [6.424, 7.858, 7.845], [3.679, 10.987, 2.684], [10.206, 8.499, 4.022], [8.006, 9.663, 5.681], [1.816, 1.964, 6.943], [2.416, 4.416, 8.037], [10.437, 10.151, 6.527], [2.485, 9.932, 0.089], [0.486, 0.381, 3.925], [4.974, 10.496, 7.403], [2.76, 4.702, 2.118], [2.675, 3.123, 11.049], [10.738, 10.499, 9.935], [3.297, 5.822, 10.491], [6.361, 4.288, 5.462], [9.724, 9.101, 1.334], [2.516, 8.31, 4.187], [0.228, 6.154, 2.989], [1.857, 9.951, 7.631], [8.98, 6.564, 2.195], [8.281, 10.912, 8.312], [10.889, 2.95, 2.674], [5.608, 1.754, 4.015], [5.334, 4.211, 0.71], [9.143, 6.568, 10.382], [5.37, 7.573, 4.902], [6.776, 1.401, 6.775], [5.788, 9.45, 1.958], [6.326, 6.931, 10.37], [0.883, 8.207, 1.583], [0.546, 7.613, 6.768], [4.368, 2.709, 6.65], [1.065, 7.469, 9.653], [7.987, 3.323, 2.125], [8.388, 3.735, 7.303], [9.364, 8.128, 8.167], [2.759, 11.095, 5.165], [9.096, 4.16, 4.56], [10.148, 1.534, 7.206]], "Sn": [[8.632, 0.357, 6.417], [5.922, 0.21, 2.796], [6.218, 3.342, 7.358], [7.823, 7.803, 9.295]], "W": [[10.331, 7.744, 2.432], [3.601, 4.527, 0.579], [2.261, 0.776, 3.551], [9.848, 4.96, 10.122], [9.605, 4.589, 6.253]]}}, "run_times": ["r²SCAN response to a field in our DFT code, 4 runs (97 to 101 atoms): 32 to 36 s each on one H100."]}